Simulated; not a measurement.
{"formula": "Sn2P2S6", "space_group": "P2_1/c", "property": "large polarons", "method": {"name": "r²SCAN, by Fröhlich's model and Feynman's solution of it, from the band masses, the Born charges and the vibrations at Γ", "program": "dft", "known_error": "In our tests on six simple semiconductors and halides, the electrons' coupling lay within 20% of the value that follows from measurements in five (listed by Devreese, arXiv:cond-mat/0004497) and was half of it in CuCl (whose measured phonon we took from memory), and holes, edges of d or f bands and compounds of Pb, Bi or Po weren't tested."}, "notes": ["Spin–orbit coupling is left out. Where an edge is made of the levels of Sn, other than s levels, it can change that carrier's mass severalfold, and the other values change with the mass.", "Masses are in electron masses, at the polar phonons' energy from each band edge, and α is the Fröhlich coupling. The model leaves out short-range forces, which can trap a carrier whatever its α.", "Here k is in the reciprocal vectors of the cell that is given.", "The remaining notes are on the crystal's structure and ground state.", "A real form can lie above another if it is made at high pressure or temperature. DFT can also misrank two forms, as r²SCAN puts rutile above anatase, and hcp Co above bcc.", "The gap in r²SCAN is typically 20 to 30% too narrow, by our tests."], "caution": "The crystal's structure or ground state is in some doubt; see the notes after the results.", "structure": {"cell": {"a": 6.575, "b": 7.657, "c": 11.508, "beta": 123.83}, "sites": [["Sn", "4e", 0.2397, 0.1491, 0.2832], ["P", "4e", 0.1243, 0.605, 0.0711], ["S", "4e", 0.097, 0.2024, 0.94], ["S", "4e", 0.2986, 0.6871, 0.9792], ["S", "4e", 0.3538, 0.0008, 0.7625]], "relaxed_in": "r²SCAN", "starting_structure": "a calculated one from the Materials Project"}, "values": {"electron_frohlich_coupling": 3.31, "electron_polaron_binding_meV": 66, "electron_polaron_mass_m_e": null, "hole_frohlich_coupling": 3.11, "hole_polaron_binding_meV": 66, "hole_polaron_mass_m_e": 2.3, "mean_longitudinal_polar_phonon_meV": 19}, "ground_state": {"method": "r²SCAN", "program": "dft", "energy_above_hull_meV_per_atom": 7, "magnetic_order": "none"}, "notes_on_the_results": {"notes": ["ε∞ is 7.11 and ε₀ is 32.3, and 1/ε∞ − 1/ε₀, as a mean over directions, is 0.109. The longitudinal polar modes that screen most lie between 9 and 36 meV. One mean stands for them only roughly.", "Electrons, at the zone-boundary point k = (0.5, 0, 0): the conductivity mass is 0.63, and α uses ⟨√m⟩² = 1.1. Summed over the polar modes, α is 3.31, and with a mean phonon of 19 meV the length √(ħ/2mω) is 13.4 Å. The polaron is bound by 66.1 meV, and its mass is 1.9. With the band's anisotropy, the coupling adds to the polaron's mass, to first order, as α = 5.00 would in a round band. By direction and band, the masses run from about 0.25 to 5.3 or more, so one mass stands for them only roughly. The band is no ellipsoid, and by a rough estimate its warping could change the polaron's mass by over a fifth. So the polaron's mass counts as no value.", "Holes, at a point near k = (0, 0.31, 0): the conductivity mass is 0.80, and α uses ⟨√m⟩² = 1.2. Summed over the polar modes, α is 3.11, and with a mean phonon of 20 meV the length √(ħ/2mω) is 12.8 Å. The polaron is bound by 65.6 meV, and its mass is 2.3. With the band's anisotropy, the coupling adds to the polaron's mass, to first order, as α = 4.47 would in a round band. By direction and band, the masses run from about 0.38 to 11 or more, so one mass stands for them only roughly.", "Each band within 0.12 eV of an edge is calculated out to 0.4 Å⁻¹ from it, and interpolated smoothly between the calculated directions. The conductivity mass is from the carriers' mean squared speed in those bands, by Boltzmann's weights. Their kT is set to two fifths of the phonons' energy, so that a parabolic band's current would be carried at that energy.", "For the coupling and the range of masses, a band is taken as a parabola in each direction, which understates α and the polaron's mass where it flattens further out. Where it doesn't reach the phonons' energy, the parabola is fitted where it comes nearest to that, and is rough. In the coupling, a split-off band counts by its Boltzmann factor at 300 K, or is left out if it's over 0.04 eV away and flat in some direction. A polaron's mass is the conductivity mass times the factor that Feynman's whole solution gives for the ellipsoid that best fits its band.", "The remaining notes are on the crystal's structure and ground state.", "The crystal lies 7 meV per atom above another structure of this formula, a measured one (COD 7222638) in space group Pc."]}, "run_times": {"this_property": ["r²SCAN DFPT Γ-point phonons, permittivity and Born charges with their ground state (20 atoms, 36 k-points, further k-points of its own for the field's response): 1.7 min on 16 vCPUs (AMD EPYC).", "r²SCAN DFPT Γ-point phonons with their ground state (20 atoms, 120 k-points): 5.3 min on 16 vCPUs (AMD EPYC).", "r²SCAN single point with band energies, 2 runs (20 atoms, 24 k-points): 22 s (bands at 196 k-points) and 24 s (bands at 105 k-points) on 16 vCPUs (AMD EPYC).", "r²SCAN single point with band energies (20 atoms, 24 k-points, bands at 197 k-points): 2.2 min on 4 vCPUs (Intel Xeon).", "Together these used 2.2 vCPU-hours."]}}